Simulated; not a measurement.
{"film": "HfSi", "face": "HfSi(210)", "precursor": "Hf(CH3O)(MeCp)2(CH3)", "co_reactants": ["SiH2I2"], "abbreviations": {"MeCpH": "1-methylcyclopentadiene, C6H8", "MeCp": "methylcyclopentadienyl, C6H7"}, "about": "A calculated cycle of thermal atomic layer deposition (ALD), in growth on one face of the film itself, so it says nothing of nucleation on another material. Its values are calculated, and use a measurement only where they say so. The precursor and the process may never have been tried, and volatility wasn't calculated. * marks an adsorbed species, (g) a gas and (s) a solid. Formulas show which atoms are joined, and no multiple bonds.", "caveat": "In rev-vdW-DF2's tests of this slab with Cl, CO and an adatom, a finer k-mesh than the energies' moved an energy of adsorption by up to 0.004 eV (0.2%), a wider cell (where the site was the same) by 0.009 eV (0.5%), and more held layers by 0.07 eV (4.1%), where the percentages are of those energies' mean size.", "series": ["Thermal ALD on HfSi(210) with SiH2I2, in which the metal's precursor changes", "Thermal ALD on HfSi(210) from Hf(CH3O)(MeCp)2(CH3), in which the co-reactant changes", "Thermal ALD from Hf(CH3O)(MeCp)2(CH3) and SiH2I2, in which the film or its face changes"], "conditions": "Hf(CH3O)(MeCp)2(CH3) at 10 Pa for 2 s, then SiH2I2 at 100 Pa for 10 s, each followed by 5 s in vacuum.", "method": {"slab": "The slab was cut from the crystal at rev-vdW-DF2's lattice (a = 6.878, b = 3.778, c = 5.234 Å), and is 6.0 Å thick, with its lowest 42% of atoms held and Si outermost. In rev-vdW-DF2 it had the lowest surface energy of 39 endings of 9 low-index faces that aren't polar, each in its smallest cell, at chemical potentials midway between those of the film's equilibria with its two neighbouring solids.", "dft": "Plane-wave PAW DFT in our DFT code. Each adsorbed fragment and each step was calculated alone on a slab about 11 to 14 Å wide. Learned potentials proposed poses and paths, and rev-vdW-DF2 gave the structures and the adsorbates' harmonic vibrations. r²SCAN+rVV10, optB88-vdW and RPBE are single points on those. optB88-vdW is close kin to rev-vdW-DF2, so their agreement shows little. RPBE has no dispersion, and can leave a molecule unbound on those structures, which acts as a false barrier to its landing, so its kinetics means little for bulky precursors.", "network": "The steps were listed by rule: the loss of each ligand, the scissions of small fragments, chosen transfers of H and of ligands, and the ways to volatile products. A step outside that list may be faster. A metal complex or silane that any of our cycles doses is taken only in the pose in which it lands, even where a step makes it on the face. Some have a form that is lower by 0.2 to about 2 eV, so such a step can be far too slow. A larger ligand breaks down only by the one or two routes that a rough search with the learned potential PET-MAD found easiest, and takes H in one order. That choice matters: for one Ru precursor, adding other cycles' carbon fragments cut the growth 7 to 600 times, and the precursor's own deposition thousands of times.", "rates": "Harmonic transition-state theory, on the adsorbates' own modes less a saddle's lowest, with those under 50 cm⁻¹ raised to that, and ideal gases with their full entropy. There's no tunnelling, and equivalent paths count once. Diffusion and a molecule's landing in its adsorbed state are assumed to have no barrier. An atom joins or leaves a solid, with no barrier, as a bare adatom. On a flat face a lone one usually lies well above the solid, so the last ligand may leave more easily at a real step or island. A metal atom can also do so with one of the face's O, as at a kink, and in a further run with one halogen. Either can give etching, which may or may not be real. Where DFT's layers of a compound film's own elements, or of Al or Zn, gather into islands, atoms also pass straight between those and the solids, which can speed etching as well as growth, though a step's values are a lone adatom's. Other atoms first have to leave theirs.", "simulation": "Our own mean-field rate equations, with 15 sites a nm² and nothing fitted to measurements, ran from the clean face for up to 100 cycles. Residues can go on building up for thousands, so even a growth that isn't marked as still changing may later fall, or stop. By-products never return, one with a metal, Si or B but no C or H leaves no faster than its vapour pressure in that functional allows (where it isn't also a reactant, and the calculated solids and 100 Pa of O2 can make it up; RPBE's is often many powers of ten above the others', and can give false etching), and the face keeps its structure. In a cycle, residues stay on top and block the face, and a solid that their chemical potentials favour is only noted. The precursor was also run by itself, on the steps that all its cycles on this face share, and once more with its metal's carbides, nitrides, oxides and phosphides free to grow and one atomic layer of the film within reach. Any carbon of its own can also become graphite, with no barrier, in a third such run, and in no other. In those three its own O, and its N except on a nitride, are crowded as its other fragments are. No other solid has a surface of its own, so the model can miss the growth of an oxide that ends a real window. The cycles ended sooner only where they repeated exactly, or were very slow to integrate. Any others are marked as still changing if their deposit varied by over 5% plus 0.005 atoms a nm² in the last 30, unless they swing. A swing's mean can depend on the time steps. The metal and each calculated compound of the film's two elements can grow, with no barrier to nucleation or to mixing, though a bare metal atom reaches a compound only through its pure solid, and one atomic layer of the earlier film can react in each cycle, or in the whole of a reactant's run by itself. Many windows rest on that depth. Si or B that nothing takes up stays adsorbed, so its dose limits itself by assumption. Bare foreign adatoms that are under 1e-20 a site name no solid, unless the face also holds islands of them, or bare carbon chains.", "crowding": "A fragment's binding weakens as in DFT's layers of it, or of one with the same two or more atoms other than H, and steeply beyond the densest, which a small cell can make too sharp for a large ligand. Any other, and NH3, is raised by the layer's spreading pressure times its van der Waals footprint, and if it's volatile by at most its binding. Any attraction in DFT's layers is left out, unless single atoms gather into islands. A gas with a calculated vapour pressure counts as volatile above 1e-4 Pa, a sharp switch that can itself start or stop the growth. Only this cycle's own layers lend their curves, so another cycle on this face may crowd the same fragment differently. A molecule that may lie on top of the layer takes almost no room, so one that evaporates slowly can pile up past a layer. A metal complex's saddle is raised as its reactants are, and any other by the mean of its two sides. There are no hydrogen bonds between unlike species, so NH3 and H2O are hindered too much. In 5678 of our rev-vdW-DF2 calculations of a fragment or a saddle in a layer of another, made after this rule was chosen, the mean rise was 0.52 eV, and 0.80 eV by this rule, whose mean error was 0.50 eV (77% of the rises' mean size). 40% of those layers were of O, CO, Cl or F, and 75% on pure metals. A full layer can jam, since a step's products need their whole size in it, which can give a false lack of growth. Growth can be very sensitive to those sizes: making one residue 7% smaller cut one cycle's a hundredfold, and giving fragments that differ only in H their own sizes, in place of one, moved some onsets by over 200 K, in several functionals alike. The model also assumes that H crowds only H, that bare metal atoms crowd only each other, that a co-reactant's own O, N, halogen, Si, B, Al or Zn species crowd only each other (but for O beside a halide or oxide precursor), and that all the rest crowd each other. In DFT's layers those groups do crowd each other. The assumption stands in for a real layer's defects and for reactions on top of it, so the groups' amounts can add up to more than a real face holds. One further run has a single group. Where a layer was calculated in two cells, and its lone fragment binds more strongly in the wider one than in the narrower, that gain is left out, as is any smaller repulsion."}, "checks_against_measurements": ["This model missed our pass mark against published processes (70% of each outcome right, and temperatures within 50 K, better than guessing their median and 75% in order). So did an earlier version, whose cases guided its changes. It ran at its own doses, on flat faces, and is fitted to no case, but wasn't built blind to any. Growth counted, self-limited or not, at any temperature that the paper tried, unless one foreign solid stayed favoured. The figures are rev-vdW-DF2's. Its new cases are too few for a pass. Of 6 processes that grew the metal, it grew it in 3, but all of those are just old cases with one more dose. In 6 that grew an oxide or a nitride, it grew no metal, but nothing else either. For 7 precursors, its temperatures of decomposition were a mean 219 K from the published ones (42% of the absolute temperature; +162 K with its sign), or 120 K (23%; +40 K) if their carbon can become graphite, against 85 K for guessing their median. Many of the published ones are only upper bounds, and one is disputed. On the old cases, which are no test of the changes, it grew the metal in 19 of the 24 that did (RPBE in 4, and rev-vdW-DF2 in 2 if every adsorbate crowds every other), and wrongly in 3 of the 11 that didn't. It was off by 78 K (16%; +58 K) in 18 lowest reported temperatures of growth, against 47 K for guessing, and by 267 K (50%; +255 K) in 8 of decomposition, or 126 K (24%; +37 K) with graphite, against 86 K. Temperatures outside 50 to 650 °C count as those ends, and without graphite 9 of the 15 precursors didn't decompose below 650 °C. Most of the processes that grew the metal burn the ligands of Ru, Rh or Ir, and none confirms the model's growth from a chloride, or of a silicide or an aluminide.", "The model also missed our pass mark on published processes for Co, Cu, Ni, Pt, W and four nitrides, with no silicide or aluminide among them. They were listed beforehand, but the model was then changed after runs on closely related cycles, and a few weren't calculated. In rev-vdW-DF2 it grew the metal in 13 of 15 that did (7 if every adsorbate crowds every other, and 4 in RPBE), though two of those were only a Cu precursor's own decomposition. The count stayed at 13 until more of nitrogen's steps were added, which made it 14, but that came after these results had been seen, so the gain is no test. It grew the metal in just 2 of 12 more that had been set aside as poorer tests. It grew a conducting nitride in 2 of 10 that did, and only from 450 °C. Of 28 that gave an oxide, another nitride or nothing, it wrongly grew the conductor in 11 (4 with that crowding), and nothing in 14. With O₂ or O₃ as the only co-reactant, all 12 processes of Co, Cu, Ni and W really gave oxides, but it gave the metal in 7. It was off by a mean 122 K (23% of the absolute temperature; +89 K with its sign) in 11 lowest reported temperatures of growth, most of all on the nitrides, against 79 K for guessing their median. In 11 temperatures of decomposition, many only bounds and none on Cu or Ni, it was off by 264 K (51%; +264 K), or 135 K (26%; +84 K) with graphite, against 66 K. Those figures count as 650 °C the 2 that didn't grow below that, and the 7 that didn't decompose (1 with graphite).", "Against the tabulated enthalpies of 26 whole reactions of 12 precursors (halides, carbonyls and RuO₄), for each molecule of precursor, the mean absolute error was 1.57 eV (47% of the mean size) in rev-vdW-DF2, 1.59 (47%) in r²SCAN+rVV10, 1.94 (57%) in optB88-vdW and 1.76 (52%) in RPBE. Every one was too far uphill in every method, so the methods' spread doesn't show this error. VASP repeated three of them in all but RPBE, and was a further 0.05 to 0.36 eV uphill (2% to 13% of the error). In rev-vdW-DF2, 93 differences between them of over 0.3 eV (5.1 on average) were 15% off, and 95% had the right sign. So rev-vdW-DF2 missed our pass mark (0.5 eV and 15%). For 3 that burn two precursors' ligands, the mean absolute error was 5.53 eV (8.9% of the mean size) in rev-vdW-DF2, 4.46 (7.1%) in r²SCAN+rVV10, 5.67 (9.1%) in optB88-vdW and 4.88 (7.8%) in RPBE. So rev-vdW-DF2 missed our pass mark (the same).", "Against 15 barriers of small molecules on Ru, Rh, Ir and NiAl, derived from measurements (three are those of functionals that match molecular beams, one of them RPBE), the mean absolute error was 0.41 eV (46% of the mean size) in rev-vdW-DF2, 0.50 (55%) in r²SCAN+rVV10, 0.35 (39%) in optB88-vdW and 0.16 (18%) in RPBE. On average rev-vdW-DF2 put the 7 from the gas 0.56 eV (77%) too low, the 5 splittings on the surface 0.29 eV (31%) too low and the 3 recombinations 0.28 eV (22%) too high. In rev-vdW-DF2, 29 differences between them of over 0.2 eV (0.87 on average) were 58% off, and 86% had the right sign. So rev-vdW-DF2 missed our pass mark (0.2 eV and 25%, with differences under 50% off and 85% right in sign). RPBE met it. Trends between faces are barely tested. No measured case had a halogen, a precursor or a large ligand, or was on Mo or a silicide.", "Against 9 binding energies of H, O and small molecules on Ru, Rh and Ir, derived from measurements, the mean absolute error was 0.33 eV (29% of the mean size) in rev-vdW-DF2, 0.49 (43%) in r²SCAN+rVV10, 0.33 (29%) in optB88-vdW and 0.29 (25%) in RPBE. In rev-vdW-DF2, all of them were too strong. RPBE's error is mostly that of NH₃ and two alkanes, which it binds too weakly or not at all. In rev-vdW-DF2, 7 differences between them of over 0.2 eV (0.61 on average) were 25% off, and 100% had the right sign. So rev-vdW-DF2 missed our pass mark (0.2 eV and 25%, with differences under 50% off and 85% right in sign). Trends between faces are barely tested. No measured case had a halogen, a precursor or a large ligand, or was on Mo or a compound."], "this_network": {"fragments": 126, "steps": {"with a saddle": 182, "with no saddle on their lowest proposed path": 4, "with an estimated top": 8, "dropped, since a fragment of theirs falls apart by itself": 1}, "layers": 16}, "how_steps_are_given": "Each functional's list is the reaction energy and the barrier (electronic, in eV), and log10 of the rate constant per second at 200, 300 and 400 °C. All are for the bare face, and count from reactants that lie apart, so crowding changes them. A rate is the constant times each reactant's coverage, and a landing's is for one site at its dose's pressure. The bonds and the prefactor are rev-vdW-DF2's, and the prefactor goes with the electronic barrier at 300 °C. The lists of fastest steps rank only scissions, chosen transfers and desorption, and not additions or most other reverse steps, which may be faster.", "cycle": {"simulation": "rev-vdW-DF2's at 400 °C", "outcome": "no growth of HfSi, with solid SiC favoured", "route": "A closed route for one unit of film, which doesn't run at any useful rate. It's pieced together from the commonest steps in any of that simulation's cycles, with a preference for taking up a co-reactant and for ordinary by-products.", "net": {"reaction": "Hf(CH3O)(MeCp)2(CH3)(g) + 2 SiH2I2(g) → HfSi(s) + 2 cyclo[C(CH2)CHCHCHCH](g) + SiI4(g) + HCHO(g) + 3 H2(g) + CH4(g)", "electronic energy, and free energy at 200, 300 and 400 °C with each gas at 1 bar, in eV": {"rev-vdW-DF2": [4.91, 1.38, 0.75, 0.13], "r²SCAN+rVV10": [5.6, 2.07, 1.44, 0.82], "optB88-vdW": [5.13, 1.59, 0.97, 0.34], "RPBE": [4.12, 0.59, -0.04, -0.66]}, "agreement": "The functionals disagree on the sign at 300 °C, where they differ by up to 1.48 eV, or 185% of its mean size."}, "doses": [{"dose": "Hf(CH3O)(MeCp)2(CH3)", "sum": "Hf(CH3O)(MeCp)2(CH3)(g) + Si* → HfSi(s) + 2 cyclo[C(CH2)CHCHCHCH](g) + HCHO(g) + H2(g) + CH4(g)", "steps": [{"step": "Hf(CH3O)(MeCp)2(CH3)(g) → Hf(CH3O)(MeCp)2(CH3)*", "rev-vdW-DF2": [-1.9, 0.0, 3.6, 3.6, 3.5], "r²SCAN+rVV10": [-2.08, 0.0, 3.6, 3.6, 3.5], "optB88-vdW": [-2.05, 0.0, 3.6, 3.6, 3.5], "RPBE": [0.29, 0.29, -8.7, -8.0, -7.4]}, {"step": "Hf(CH3O)(MeCp)2(CH3)* → Hf(CH3O)(MeCp)(CH3)* + (MeCp)*", "note": "Its top is the highest of several saddles.", "rev-vdW-DF2": [-1.18, 0.99, 5.1, 6.8, 7.9], "r²SCAN+rVV10": [-1.12, 1.06, 4.3, 6.1, 7.4], "optB88-vdW": [-1.06, 0.94, 5.5, 7.1, 8.3], "RPBE": [-1.05, 1.01, 4.9, 6.6, 7.8], "bonds_at_the_saddle": "Hf–C 3.22 Å", "log10_prefactor": 15.5}, {"step": "Hf(CH3O)(MeCp)(CH3)* → Hf(CH3O)(MeCp)* + CH3*", "rev-vdW-DF2": [0.54, 0.9, 3.5, 5.1, 6.3], "r²SCAN+rVV10": [0.62, 1.02, 2.2, 4.1, 5.4], "optB88-vdW": [0.64, 0.94, 3.1, 4.8, 6.0], "RPBE": [0.54, 0.98, 2.6, 4.4, 5.7], "bonds_at_the_saddle": "Hf–C 3.27 Å", "log10_prefactor": 13.1}, {"step": "Hf(CH3O)(MeCp)* → Hf(MeCp)* + CH3O*", "rev-vdW-DF2": [1.05, 1.7, -4.9, -1.7, 0.6], "r²SCAN+rVV10": [1.22, 1.9, -6.9, -3.4, -0.9], "optB88-vdW": [1.05, 1.68, -4.6, -1.4, 0.8], "RPBE": [0.77, 1.55, -3.2, -0.3, 1.7], "bonds_at_the_saddle": "Hf–O 4.12 Å", "log10_prefactor": 13.3}, {"step": "Hf(MeCp)* → Hf(cyclo[C(CH2)CHCHCHCH])* + H*", "rev-vdW-DF2": [0.05, 0.71, 6.0, 7.0, 7.8], "r²SCAN+rVV10": [-0.01, 0.73, 5.8, 6.9, 7.6], "optB88-vdW": [0.08, 0.77, 5.4, 6.5, 7.4], "RPBE": [0.21, 0.97, 3.2, 4.7, 5.8], "bonds_at_the_saddle": "C–H 1.64 Å", "log10_prefactor": 13.3}, {"step": "Hf(cyclo[C(CH2)CHCHCHCH])* → Hf* + cyclo[C(CH2)CHCHCHCH]*", "rev-vdW-DF2": [1.7, 2.76, -16.0, -11.0, -7.4], "r²SCAN+rVV10": [2.1, 3.17, -20.4, -14.5, -10.4], "optB88-vdW": [1.71, 2.7, -15.4, -10.4, -6.9], "RPBE": [2.04, 3.02, -18.8, -13.2, -9.3], "bonds_at_the_saddle": "Hf–C 3.55 Å", "log10_prefactor": 13.3}, {"step": "(MeCp)* → cyclo[C(CH2)CHCHCHCH]* + H*", "rev-vdW-DF2": [0.27, 1.03, 2.9, 4.5, 5.7], "r²SCAN+rVV10": [0.28, 1.1, 2.1, 3.9, 5.1], "optB88-vdW": [0.34, 1.11, 2.0, 3.8, 5.1], "RPBE": [0.5, 1.3, 0.0, 2.2, 3.7], "bonds_at_the_saddle": "C–H 1.70 Å", "log10_prefactor": 13.6}, {"step": "cyclo[C(CH2)CHCHCHCH]* → cyclo[C(CH2)CHCHCHCH](g)", "times": "2", "rev-vdW-DF2": [2.49, 2.49, -7.2, -2.7, 0.4], "r²SCAN+rVV10": [2.63, 2.63, -8.7, -4.0, -0.7], "optB88-vdW": [2.45, 2.45, -6.8, -2.4, 0.7], "RPBE": [1.21, 1.21, 6.4, 8.5, 10.0], "log10_prefactor": 19.2}, {"step": "CH3O* → HCHO* + H*", "rev-vdW-DF2": [0.56, 1.4, -1.4, 0.8, 2.5], "r²SCAN+rVV10": [0.54, 1.48, -2.3, 0.1, 1.9], "optB88-vdW": [0.67, 1.49, -2.4, 0.0, 1.8], "RPBE": [0.94, 1.83, -6.1, -3.0, -0.8], "bonds_at_the_saddle": "C–H 1.71 Å", "log10_prefactor": 13.1}, {"step": "HCHO* → HCHO(g)", "rev-vdW-DF2": [1.9, 1.9, -2.4, 1.0, 3.3], "r²SCAN+rVV10": [2.08, 2.08, -4.3, -0.6, 2.0], "optB88-vdW": [1.89, 1.89, -2.3, 1.1, 3.4], "RPBE": [1.2, 1.2, 5.1, 7.2, 8.6], "log10_prefactor": 17.7}, {"step": "CH3* + H* → CH4*", "rev-vdW-DF2": [-0.56, 0.55, 8.2, 9.2, 10.0], "r²SCAN+rVV10": [-0.59, 0.57, 8.0, 9.0, 9.8], "optB88-vdW": [-0.64, 0.49, 8.8, 9.7, 10.4], "RPBE": [-0.9, 0.29, 10.9, 11.5, 11.9], "bonds_at_the_saddle": "C–H 1.72 Å", "log10_prefactor": 14.1}, {"step": "CH4* → CH4(g)", "rev-vdW-DF2": [0.3, 0.3, 11.5, 11.9, 12.1], "r²SCAN+rVV10": [0.36, 0.36, 10.8, 11.3, 11.6], "optB88-vdW": [0.32, 0.32, 11.3, 11.7, 12.0], "RPBE": [-0.07, 0.0, 13.0, 13.1, 13.1], "log10_prefactor": 14.5}, {"step": "2 H* → H2*", "rev-vdW-DF2": [0.09, 0.67, 6.5, 7.7, 8.6], "r²SCAN+rVV10": [0.1, 0.71, 6.1, 7.4, 8.3], "optB88-vdW": [0.05, 0.66, 6.6, 7.8, 8.6], "RPBE": [-0.03, 0.62, 7.1, 8.2, 9.0], "bonds_at_the_saddle": "H–H 1.29 Å", "log10_prefactor": 13.6}, {"step": "H2* → H2(g)", "rev-vdW-DF2": [0.38, 0.38, 11.0, 11.6, 11.9], "r²SCAN+rVV10": [0.44, 0.44, 10.4, 11.1, 11.5], "optB88-vdW": [0.37, 0.37, 11.2, 11.7, 12.1], "RPBE": [0.18, 0.18, 13.0, 13.1, 13.1], "log10_prefactor": 14.9}, {"step": "Hf* → Hf(s)", "reaction_energy_eV": {"rev-vdW-DF2": -1.46, "r²SCAN+rVV10": -1.71, "optB88-vdW": -1.49, "RPBE": -1.51}}, {"step": "Hf(s) + Si* → HfSi(s)", "reaction_energy_eV": {"rev-vdW-DF2": -1.74, "r²SCAN+rVV10": -1.95, "optB88-vdW": -1.7, "RPBE": -1.73}}]}, {"dose": "SiH2I2", "sum": "2 SiH2I2(g) → SiI4(g) + 2 H2(g) + Si*", "steps": [{"step": "SiH2I2(g) → SiH2I2*", "times": "2", "rev-vdW-DF2": [-2.4, 0.0, 4.7, 4.6, 4.6], "r²SCAN+rVV10": [-2.38, 0.0, 4.7, 4.6, 4.6], "optB88-vdW": [-2.47, 0.0, 4.7, 4.6, 4.6], "RPBE": [-1.2, 0.0, 4.7, 4.6, 4.6]}, {"step": "SiH2I2* → SiH2I* + I*, with no saddle by assumption", "times": "2", "note": "Many starts of SiH2I2* fell apart as they relaxed on the learned potential PET-MAD, so the simulation lets it split and rejoin with no saddle, beside any path that has one. DFT didn't test that.", "reaction_energy_eV": {"rev-vdW-DF2": -0.4, "r²SCAN+rVV10": -0.48, "optB88-vdW": -0.36, "RPBE": -0.45}}, {"step": "SiH2I* → SiHI* + H*", "times": "2", "rev-vdW-DF2": [0.04, 0.45, 8.7, 9.5, 10.0], "r²SCAN+rVV10": [0.09, 0.44, 8.8, 9.5, 10.1], "optB88-vdW": [0.13, 0.52, 8.0, 8.9, 9.5], "RPBE": [0.18, 0.45, 8.8, 9.5, 10.0], "bonds_at_the_saddle": "Si–H 2.00 Å", "log10_prefactor": 13.4}, {"step": "SiHI* → SiH* + I*", "times": "2", "rev-vdW-DF2": [0.02, 0.13, 11.3, 11.6, 11.7], "r²SCAN+rVV10": [0.01, 0.16, 10.9, 11.3, 11.5], "optB88-vdW": [-0.08, 0.08, 11.9, 12.0, 12.1], "RPBE": [-0.1, 0.13, 11.3, 11.6, 11.8], "bonds_at_the_saddle": "Si–I 3.46 Å", "log10_prefactor": 12.7}, {"step": "SiH* → Si* + H*", "times": "2", "rev-vdW-DF2": [-0.11, 0.29, 10.8, 11.2, 11.5], "r²SCAN+rVV10": [-0.16, 0.29, 10.7, 11.1, 11.5], "optB88-vdW": [-0.02, 0.39, 9.7, 10.3, 10.8], "RPBE": [-0.07, 0.35, 10.1, 10.7, 11.1], "bonds_at_the_saddle": "Si–H 1.92 Å", "log10_prefactor": 13.7}, {"step": "Si* + I* → SiI*", "rev-vdW-DF2": [0.34, 0.44, 7.6, 8.4, 9.0], "r²SCAN+rVV10": [0.46, 0.54, 6.5, 7.5, 8.2], "optB88-vdW": [0.33, 0.45, 7.5, 8.3, 8.9], "RPBE": [0.41, 0.52, 6.8, 7.7, 8.4], "bonds_at_the_saddle": "Si–I 3.13 Å", "log10_prefactor": 12.3}, {"step": "SiI* + I* → SiI2*", "rev-vdW-DF2": [0.08, 0.22, 10.5, 10.9, 11.2], "r²SCAN+rVV10": [0.08, 0.28, 9.9, 10.4, 10.7], "optB88-vdW": [0.12, 0.25, 10.2, 10.7, 11.0], "RPBE": [0.14, 0.35, 9.1, 9.8, 10.2], "bonds_at_the_saddle": "I–Si 3.33 Å", "log10_prefactor": 12.8}, {"step": "SiI2* + 2 I* → SiI4*, with no saddle by assumption", "note": "Many starts of SiI4* fell apart as they relaxed on the learned potential PET-MAD, so the simulation lets it split and rejoin with no saddle, beside any path that has one. DFT didn't test that.", "reaction_energy_eV": {"rev-vdW-DF2": 0.78, "r²SCAN+rVV10": 0.99, "optB88-vdW": 0.88, "RPBE": 1.4}}, {"step": "SiI4* → SiI4(g)", "rev-vdW-DF2": [3.47, 3.47, -19.9, -13.6, -9.3], "r²SCAN+rVV10": [3.29, 3.29, -18.0, -12.1, -7.9], "optB88-vdW": [3.5, 3.5, -20.2, -13.9, -9.4], "RPBE": [1.34, 1.34, 2.8, 5.1, 6.7], "log10_prefactor": 16.9}, {"step": "2 H* → H2*", "times": "2", "values": "as above"}, {"step": "H2* → H2(g)", "times": "2", "values": "as above"}]}]}, "competing_reactions": {"fastest_steps_of_each_reactant_and_ligand": {"Hf(CH3O)(MeCp)2(CH3)*": [{"step": "Hf(CH3O)(MeCp)2(CH3)* → Hf(MeCp)2(CH3)* + CH3O*", "note": "Its top is the highest of several saddles.", "rev-vdW-DF2": [-0.1, 0.37, 8.8, 9.4, 9.9], "r²SCAN+rVV10": [0.01, 0.38, 8.6, 9.3, 9.7], "optB88-vdW": [0.05, 0.38, 8.6, 9.3, 9.8], "RPBE": [0.04, 0.44, 7.9, 8.7, 9.3], "bonds_at_the_saddle": "Hf–O 3.04 Å", "log10_prefactor": 12.6}, {"step": "Hf(CH3O)(MeCp)2(CH3)* → Hf(CH3O)(MeCp)2* + CH3*", "rev-vdW-DF2": [-0.28, 0.63, 6.4, 7.6, 8.4], "r²SCAN+rVV10": [-0.27, 0.65, 6.3, 7.5, 8.3], "optB88-vdW": [-0.16, 0.63, 6.5, 7.6, 8.5], "RPBE": [-0.06, 0.69, 5.8, 7.1, 8.0], "bonds_at_the_saddle": "Hf–C 2.87 Å", "log10_prefactor": 13.2}, {"step": "Hf(CH3O)(MeCp)2(CH3)* → Hf(CH3O)(MeCp)(CH3)* + (MeCp)*", "values": "as above"}, {"step": "Hf(CH3O)(MeCp)2(CH3)* → Hf(CH3O)(MeCp)2(CH3)(g)", "rev-vdW-DF2": [1.9, 1.9, 2.0, 5.3, 7.7], "r²SCAN+rVV10": [2.08, 2.08, 0.1, 3.8, 6.3], "optB88-vdW": [2.05, 2.05, 0.4, 4.1, 6.6], "RPBE": [-0.29, 0.0, 13.0, 13.1, 13.1], "log10_prefactor": 22.1}], "SiH2I2*": [{"step": "SiH2I2* → SiH2I* + I*", "note": "Its lowest proposed path had no saddle. Any further barrier is the height of a pose on that path over the lowest one.", "rev-vdW-DF2": [-0.4, 0.0, 13.0, 13.1, 13.1], "r²SCAN+rVV10": [-0.48, 0.0, 13.0, 13.1, 13.1], "optB88-vdW": [-0.36, 0.0, 13.0, 13.1, 13.1], "RPBE": [-0.45, 0.0, 13.0, 13.1, 13.1], "log10_prefactor": 13.1}, {"step": "SiH2I2* → SiHI2* + H*", "rev-vdW-DF2": [-0.12, 0.51, 7.3, 8.1, 8.7], "r²SCAN+rVV10": [-0.08, 0.46, 7.8, 8.6, 9.1], "optB88-vdW": [-0.04, 0.68, 5.5, 6.6, 7.4], "RPBE": [0.0, 0.46, 7.9, 8.6, 9.1], "bonds_at_the_saddle": "Si–H 2.03 Å", "log10_prefactor": 12.6}, {"step": "SiH2I2* → SiH2I2(g)", "rev-vdW-DF2": [2.4, 2.4, -8.7, -4.4, -1.4], "r²SCAN+rVV10": [2.38, 2.38, -8.4, -4.2, -1.2], "optB88-vdW": [2.47, 2.47, -9.5, -5.0, -1.9], "RPBE": [1.2, 1.2, 4.1, 6.1, 7.6], "log10_prefactor": 16.7}], "CH3*": [{"step": "CH3* → CH2* + H*", "rev-vdW-DF2": [-0.16, 0.82, 5.8, 7.1, 8.0], "r²SCAN+rVV10": [-0.17, 0.91, 4.8, 6.3, 7.3], "optB88-vdW": [-0.16, 0.85, 5.5, 6.8, 7.8], "RPBE": [-0.04, 0.89, 5.0, 6.4, 7.4], "bonds_at_the_saddle": "C–H 1.71 Å", "log10_prefactor": 14.3}, {"step": "CH3* → CH3(g)", "rev-vdW-DF2": [1.97, 1.97, -3.1, 0.3, 2.7], "r²SCAN+rVV10": [1.85, 1.85, -1.8, 1.4, 3.6], "optB88-vdW": [1.88, 1.88, -2.2, 1.1, 3.4], "RPBE": [1.33, 1.33, 3.6, 5.9, 7.5], "log10_prefactor": 17.6}], "(MeCp)*": [{"step": "(MeCp)* → cyclo[C(CH2)CHCHCHCH]* + H*", "values": "as above"}], "CH3O*": [{"step": "CH3O* → CH3* + O*", "rev-vdW-DF2": [-0.91, 1.31, -0.5, 1.8, 3.5], "r²SCAN+rVV10": [-1.04, 1.29, -0.2, 2.1, 3.7], "optB88-vdW": [-0.85, 1.32, -0.5, 1.8, 3.4], "RPBE": [-0.4, 1.66, -4.2, -1.2, 0.9], "bonds_at_the_saddle": "C–O 1.96 Å", "log10_prefactor": 13.4}, {"step": "CH3O* → HCHO* + H*", "values": "as above"}]}, "the_precursor_alone": {"about": "One dose and purge of the precursor on the clean face at 400 °C, in rev-vdW-DF2's simulation.", "gases_given_off_less_taken_up_per_nm2": {"H2(g)": 5.7, "Hf(CH3O)(MeCp)2(CH3)(g)": -1.1, "CO(g)": 0.28, "CH4(g)": 0.14, "cyclo[C(CH2)CHCHCHCH](g)": 0.015}, "left_on_each_nm2": {"Hf(cyclo[C(CH2)CHCHCHCH])*": 1.1, "CCHC*": 1.1, "O*": 0.79, "CHCHCCHC*": 0.5, "C2*": 0.43, "CCHCC*": 0.35}, "one_of_its_routes": "Hf(CH3O)(MeCp)2(CH3)(g) → Hf(cyclo[C(CH2)CHCHCHCH])* + CHCHCCHC* + 2/3 CCHC* + 31/6 H2(g) + 1/2 C2* + O*", "steps": [{"step": "Hf(CH3O)(MeCp)2(CH3)(g) → Hf(CH3O)(MeCp)2(CH3)*", "values": "as above"}, {"step": "Hf(CH3O)(MeCp)2(CH3)* → Hf(MeCp)2(CH3)* + CH3O*", "values": "as above"}, {"step": "Hf(MeCp)2(CH3)* → Hf(MeCp)(CH3)* + (MeCp)*", "rev-vdW-DF2": [-0.48, 0.35, 9.2, 9.8, 10.3], "r²SCAN+rVV10": [-0.41, 0.37, 9.0, 9.7, 10.2], "optB88-vdW": [-0.46, 0.31, 9.6, 10.2, 10.6], "RPBE": [-0.84, 0.3, 9.8, 10.3, 10.7], "bonds_at_the_saddle": "Hf–C 2.85 Å", "log10_prefactor": 12.9}, {"step": "(MeCp)* → cyclo[C(CH2)CHCHCHCH]* + H*", "values": "as above"}, {"step": "cyclo[C(CH2)CHCHCHCH]* → cyclo[C(CH)CHCHCHCH]* + H*", "rev-vdW-DF2": [0.43, 1.11, 2.5, 4.4, 5.6], "r²SCAN+rVV10": [0.44, 1.18, 1.8, 3.7, 5.1], "optB88-vdW": [0.49, 1.2, 1.6, 3.6, 5.0], "RPBE": [0.7, 1.33, 0.2, 2.4, 4.0], "bonds_at_the_saddle": "C–H 1.60 Å", "log10_prefactor": 14.1}, {"step": "cyclo[C(CH)CHCHCHCH]* → cyclo[C(C)CHCHCHCH]* + H*", "rev-vdW-DF2": [0.24, 0.8, 5.8, 7.0, 8.0], "r²SCAN+rVV10": [0.26, 0.87, 5.0, 6.4, 7.4], "optB88-vdW": [0.23, 0.83, 5.5, 6.8, 7.8], "RPBE": [0.3, 0.86, 5.2, 6.6, 7.6], "bonds_at_the_saddle": "C–H 1.67 Å", "log10_prefactor": 14.1}, {"step": "cyclo[C(C)CHCHCHCH]* → CHCHC(C)CHCH*", "rev-vdW-DF2": [0.5, 1.36, 0.1, 2.4, 4.0], "r²SCAN+rVV10": [0.45, 1.39, -0.2, 2.1, 3.8], "optB88-vdW": [0.57, 1.47, -1.0, 1.4, 3.2], "RPBE": [0.75, 1.65, -2.9, -0.1, 1.9], "bonds_at_the_saddle": "C–C 2.21 Å", "log10_prefactor": 14.3}, {"step": "CHCHC(C)CHCH* → CHCHCCHCH* + C*", "rev-vdW-DF2": [0.15, 0.8, 4.9, 6.3, 7.4], "r²SCAN+rVV10": [0.25, 0.93, 3.5, 5.2, 6.4], "optB88-vdW": [0.07, 0.76, 5.3, 6.7, 7.7], "RPBE": [0.37, 0.92, 3.6, 5.3, 6.5], "bonds_at_the_saddle": "C–C 1.84 Å", "log10_prefactor": 13.4}, {"step": "CHCHCCHCH* → CHCHCCHC* + H*", "rev-vdW-DF2": [0.15, 0.97, 3.9, 5.5, 6.7], "r²SCAN+rVV10": [0.18, 1.02, 3.4, 5.1, 6.3], "optB88-vdW": [0.18, 1.04, 3.3, 5.0, 6.2], "RPBE": [0.18, 1.05, 3.1, 4.8, 6.0], "bonds_at_the_saddle": "C–H 1.68 Å", "log10_prefactor": 14.1}, {"step": "2 C* → C2*", "times": "1/2", "rev-vdW-DF2": [-0.84, 0.83, 4.7, 6.2, 7.3], "r²SCAN+rVV10": [-1.08, 0.84, 4.5, 6.1, 7.2], "optB88-vdW": [-0.7, 0.85, 4.5, 6.1, 7.1], "RPBE": [-1.08, 0.67, 6.4, 7.6, 8.4], "bonds_at_the_saddle": "C–C 2.42 Å", "log10_prefactor": 13.5}, {"step": "Hf(MeCp)(CH3)* + CH3O* → Hf(CH3O)(MeCp)(CH3)*", "rev-vdW-DF2": [-0.6, 0.68, 4.4, 5.7, 6.5], "r²SCAN+rVV10": [-0.71, 0.7, 4.2, 5.4, 6.3], "optB88-vdW": [-0.64, 0.68, 4.4, 5.6, 6.5], "RPBE": [-0.25, 1.09, 0.1, 2.0, 3.4], "bonds_at_the_saddle": "Hf–O 3.09 Å", "log10_prefactor": 11.6}, {"step": "Hf(CH3O)(MeCp)(CH3)* → Hf(CH3O)(MeCp)* + CH3*", "values": "as above"}, {"step": "Hf(CH3O)(MeCp)* → Hf(MeCp)* + CH3O*", "values": "as above"}, {"step": "Hf(MeCp)* → Hf(cyclo[C(CH2)CHCHCHCH])* + H*", "values": "as above"}, {"step": "CH3O* → CH3* + O*", "values": "as above"}, {"step": "CH3* → CH2* + H*", "times": "2", "values": "as above"}, {"step": "CH2* → CH* + H*", "times": "2", "rev-vdW-DF2": [0.26, 0.97, 3.9, 5.5, 6.6], "r²SCAN+rVV10": [0.28, 1.06, 2.9, 4.7, 6.0], "optB88-vdW": [0.25, 1.0, 3.5, 5.2, 6.4], "RPBE": [0.31, 0.99, 3.6, 5.3, 6.5], "bonds_at_the_saddle": "C–H 1.73 Å", "log10_prefactor": 14.0}, {"step": "2 CH* → C2H2*", "times": "2/3", "rev-vdW-DF2": [-0.03, 1.25, -0.3, 2.0, 3.6], "r²SCAN+rVV10": [0.04, 1.36, -1.5, 1.1, 2.8], "optB88-vdW": [0.06, 1.3, -0.9, 1.5, 3.2], "RPBE": [0.01, 1.3, -0.9, 1.6, 3.3], "bonds_at_the_saddle": "C–C 2.31 Å", "log10_prefactor": 13.0}, {"step": "C2H2* → CHC* + H*", "times": "2/3", "rev-vdW-DF2": [0.55, 1.28, 1.8, 3.9, 5.4], "r²SCAN+rVV10": [0.55, 1.44, 0.1, 2.5, 4.2], "optB88-vdW": [0.54, 1.22, 2.5, 4.5, 5.9], "RPBE": [0.58, 1.33, 1.2, 3.4, 5.0], "bonds_at_the_saddle": "C–H 2.06 Å", "log10_prefactor": 15.2}, {"step": "CHC* + CH* → CHCHC*", "times": "2/3", "rev-vdW-DF2": [-0.7, 0.97, 2.8, 4.6, 5.9], "r²SCAN+rVV10": [-0.64, 1.12, 1.2, 3.3, 4.8], "optB88-vdW": [-0.69, 0.97, 2.8, 4.6, 5.9], "RPBE": [-0.67, 0.95, 3.0, 4.8, 6.1], "bonds_at_the_saddle": "C–C 2.09 Å", "log10_prefactor": 13.2}, {"step": "CHCHC* → CCHC* + H*", "times": "2/3", "rev-vdW-DF2": [0.61, 1.24, 1.4, 3.4, 4.9], "r²SCAN+rVV10": [0.67, 1.32, 0.6, 2.8, 4.4], "optB88-vdW": [0.61, 1.28, 0.9, 3.1, 4.6], "RPBE": [0.65, 1.25, 1.3, 3.4, 4.9], "bonds_at_the_saddle": "C–H 1.62 Å", "log10_prefactor": 14.4}, {"step": "2 H* → H2*", "times": "31/6", "values": "as above"}, {"step": "H2* → H2(g)", "times": "31/6", "values": "as above"}]}, "by_thermodynamics": {"about": "Each reactant's most favourable overall reaction by itself or with the film, whatever its rate, among the calculated solids and this network's gases, by rev-vdW-DF2's free energy at 300 °C.", "Hf(CH3O)(MeCp)2(CH3)": {"reaction": "27 HfSi(s) + Hf(CH3O)(MeCp)2(CH3)(g) → 27/2 HfSi2(s) + 1/2 HfO2(s) + 14 HfC(s) + 10 H2(g)", "electronic energy, and free energy at 200, 300 and 400 °C with each gas at 1 bar, in eV": {"rev-vdW-DF2": [-8.3, -15.6, -16.57, -17.59], "r²SCAN+rVV10": [-7.45, -14.75, -15.72, -16.74], "optB88-vdW": [-9.36, -16.67, -17.63, -18.65], "RPBE": [-2.41, -9.72, -10.68, -11.7]}, "agreement": "The functionals agree on the sign at 300 °C, where they differ by up to 6.95 eV, or 46% of its mean size."}, "SiH2I2": {"reaction": "2 HfSi(s) + SiH2I2(g) → 3/2 HfSi2(s) + 1/2 HfI4(g) + H2(g)", "electronic energy, and free energy at 200, 300 and 400 °C with each gas at 1 bar, in eV": {"rev-vdW-DF2": [-0.69, -0.93, -0.97, -1.02], "r²SCAN+rVV10": [-0.55, -0.79, -0.83, -0.88], "optB88-vdW": [-0.67, -0.91, -0.95, -1.0], "RPBE": [-0.5, -0.74, -0.78, -0.83]}, "agreement": "The functionals agree on the sign at 300 °C, where they differ by up to 0.19 eV, or 22% of its mean size."}}, "decomposition_in_the_gas": {"method": "Single points in Gaussian bases in our DFT code, on PBE0-D3(BJ) structures, for the single steps that a search with the learned potential OrbMol-v2 found likeliest. Saddles have transition-state theory's rates, and bonds that break without one a ceiling, from rejoining at every collision. The rates are for 10 Pa of the vapour in 100 Pa of N2, and are forward ones alone, so less is lost where the products rejoin. Surfaces, chains and routes of several steps aren't counted, and can be far faster. Against 5 measured rates of silanes' and aluminium alkyls' eliminations at high pressure, the rates were off by a mean factor of 18.1 in ωB97M-V, 19.8 in PBE0-D3(BJ) and 86.0 in r²SCAN-D4. As free-energy barriers, in ωB97M-V, 8 differences between them of over 0.2 eV (0.68 on average) were 29% off, and 100% had the right sign. So ωB97M-V missed our pass mark (tenfold, with differences under 50% off and 85% right in sign). No transition metal's rate was checked, nor the slowing at low pressure. These rates aren't in the simulation.", "Hf(CH3O)(MeCp)2(CH3)": {"fastest_at_400_°C": "Hf(CH3O)(MeCp)2(CH3) → Hf(HCHO)(MeCp)2 + CH4", "log10 of the calculated channels' forward rate per second at 200, 300 and 400 °C": {"ωB97M-V": [-6.5, -3.2, -0.9], "PBE0-D3(BJ)": [-4.5, -1.6, 0.5], "r²SCAN-D4": [-4.0, -1.2, 0.8], "ωB97M(2)": [-5.5, -2.4, -0.2]}}, "SiH2I2": {"fastest_at_400_°C": "SiH2I2 → SiHI + HI", "log10 of the calculated channels' forward rate per second at 200, 300 and 400 °C": {"ωB97M-V": [-13.2, -8.7, -5.7], "PBE0-D3(BJ)": [-14.2, -9.5, -6.2], "r²SCAN-D4": [-14.1, -9.3, -6.1], "ωB97M(2)": [-13.8, -9.3, -6.1], "CCSD(T)": [-13.5, -9.0, -5.8]}}}}, "simulated_growth": {"about": "Simulated every 25 °C. Growth is the metal's atoms a nm² in the last cycle, and counts from 0.15. It's unlimited, as in chemical vapour deposition, if it's over 30 or if a dose of the precursor by itself still deposits over a quarter as much after 200 to 1,900 s of it, on the shared steps, which lack any traps or routes that this cycle's add. That deposit may then still be changing, by tenfold or more. What one reactant deposits otherwise is named at about that share, and etching is a net loss of the metal. Such rates assume an endless supply of gas. Self-limited growth needn't be saturated, since the cycle may clear the residues that stop a reactant by itself. A window is where growth is self-limited, the metal's share of the deposit is within 9 at.% of the film's, the precursor doesn't go on depositing with its residues, and no foreign solid is named. One is named only if it's favoured at the end of every dose (in unlimited growth, of the precursor's), among the elements and the incomplete set of compounds, nearly all binary, that were calculated. The face also has to hold over one atom a nm² of each of its foreign elements, even if only in whole ligands, so a solid may be favoured within a window too. Of several, the one that gains most for each of its atoms is named, though another may be more stable. All four functionals put every checked deposition from a halide, a carbonyl or RuO4 too far uphill, by about half of its enthalpy's mean size, so a lack of growth, or etching, may be false even where they agree.", "doubt": "The precursor's carbon has no sink in the model's main runs, so any that stays shuts the face, and limits the growth by assumption. A lack of deposition by the precursor alone, or a window's upper end, is therefore no sign that it's stable. In the other limit, if its carbon can also become graphite with no barrier, which may be too easy, the precursor alone first goes on depositing at 650 °C in rev-vdW-DF2. Only bare C atoms and chains become graphite, so any other fragments can jam the face, and delay that by over 100 K.", "rev-vdW-DF2": {"outcomes": {"50 to 125 °C": "no growth of HfSi, with solid C favoured", "150 to 650 °C": "no growth of HfSi, with solid SiC favoured"}, "°C": [100, 150, 200, 250, 300, 350, 400], "Hf in a cycle": [0, 0, 0, 0, 0, 0, 0], "Si in a cycle": [0, 0, 0, 0, 0, 0, 0], "Hf from the precursor alone, with no sink for its carbon": [0, 0, 0, 0, 0, 0, 0], "Hf from the precursor alone, if its residues can form solids, and its carbon graphite, with no barrier": [0, 0, 0, 0, 0, 0, 0], "still_changing_in_the_last_cycle": "600 to 625 °C", "C left in broken ligands by its first dose": [5.8, 6.2, 7.4, 7.6, 8.4, 13, 14], "at_400_°C_where_the_cycles_give_no_growth": {"left_on_each_nm2": {"Si*": 15, "C2*": 1.4, "Hf(cyclo[C(CH2)CHCHCHCH])*": 1.1, "O*": 0.8}, "most_limiting_step": "The face is still slowly filling with O, of which the doses remove less than they bring."}}, "r²SCAN+rVV10": {"outcomes": {"50 °C": "no growth of HfSi, with solid SiC favoured", "75 to 125 °C": "no growth of HfSi, with solid C favoured", "150 to 650 °C": "no growth of HfSi, with solid SiC favoured"}, "°C": [100, 150, 200, 250, 300, 350, 400], "Hf in a cycle": [0, 0, 0, 0, 0, 0, 0], "Si in a cycle": [0, 0, 0, 0, 0, 0, 0], "Hf from the precursor alone, with no sink for its carbon": [0, 0, 0, 0, 0, 0, 0], "Hf from the precursor alone, if its residues can form solids, and its carbon graphite, with no barrier": [0, 0, 0, 0, 0, 0, 0], "C left in broken ligands by its first dose": [4.0, 6.2, 6.4, 7.4, 7.5, 7.8, 11], "at_400_°C_where_the_cycles_give_no_growth": {"left_on_each_nm2": {"Si*": 15, "CCHC*": 1.2, "Hf(cyclo[C(CH2)CHCHCHCH])*": 1.1, "O*": 1.0}}}, "optB88-vdW": {"outcomes": {"50 to 650 °C": "no growth of HfSi, with solid SiC favoured"}, "°C": [100, 150, 200, 250, 300, 350, 400], "Hf in a cycle": [0, 0, 0, 0, 0, 0, 0], "Si in a cycle": [0, 0, 0, 0, 0, 0, 0], "Hf from the precursor alone, with no sink for its carbon": [0, 0, 0, 0, 0, 0, 0], "Hf from the precursor alone, if its residues can form solids, and its carbon graphite, with no barrier": [0, 0, 0, 0, 0, 0, 0], "C left in broken ligands by its first dose": [2.7, 4.1, 4.5, 5.8, 7.5, 12, 15], "at_400_°C_where_the_cycles_give_no_growth": {"left_on_each_nm2": {"Si*": 15, "C2*": 1.4, "Hf(cyclo[C(CH2)CHCHCHCH])*": 1.1, "O*": 1.1}, "most_limiting_step": "Hf(cyclo[C(CH2)CHCHCHCH])* → Hf* + cyclo[C(CH2)CHCHCHCH]*, in the dose and purge of SiH2I2. Its barrier on the bare face is 2.70 eV. Made ten times faster both ways, it raises the growth a few cycles later from 3e-06 to 2.9e-05, the most of 27 tried that pile up no residue. Over the last 20 of 200 more cycles the mean growth is 2.9e-05 with that haste, and 3e-06 without. It makes a bare adatom, which real growth may not need."}}, "RPBE": {"outcomes": {"50 to 650 °C": "no growth of HfSi"}, "°C": [100, 150, 200, 250, 300, 350, 400], "Hf in a cycle": [0, 0, 0, 0, 0, 0, 0], "Si in a cycle": [0, 0, 0, 0, 0, 0, 0], "Hf from the precursor alone, with no sink for its carbon": [0, 0, 0, 0, 0, 0, 0], "Hf from the precursor alone, if its residues can form solids, and its carbon graphite, with no barrier": [0, 0, 0, 0, 0, 0, 0], "C left in broken ligands by its first dose": [0, 0, 0, 0, 0, 0, 0], "at_400_°C_where_the_cycles_give_no_growth": {"left_on_each_nm2": {"Si*": 15}}}, "rev-vdW-DF2, if every adsorbate crowds every other": {"50 to 75 °C": "no growth of HfSi", "100 °C": "no growth of HfSi, with solid C favoured", "125 to 350 °C": "no growth of HfSi, with solid SiC favoured", "375 to 475 °C": "no growth of HfSi, with solid C favoured", "500 to 550 °C": "no growth of HfSi, with solid SiC favoured", "575 to 650 °C": "no growth of HfSi"}, "rev-vdW-DF2, if a metal atom can join or leave the film with one halogen, as at a kink": {"50 to 125 °C": "no growth of HfSi, with solid C favoured", "150 to 650 °C": "no growth of HfSi, with solid SiC favoured"}}, "one_simulated_cycle": {"about": "Cycle 100 of rev-vdW-DF2's simulation at 400 °C, on each nm². Only the largest amounts are given.", "doses": [{"dose": "Hf(CH3O)(MeCp)2(CH3)", "gases_given_off_less_taken_up": {}, "left_after_its_purge": {"Si*": 15, "C2*": 1.4, "Hf(cyclo[C(CH2)CHCHCHCH])*": 1.1, "O*": 0.8, "CCHC*": 0.78, "CCHCC*": 0.65}, "change_in_solids": {}}, {"dose": "SiH2I2", "gases_given_off_less_taken_up": {}, "left_after_its_purge": {"Si*": 15, "C2*": 1.4, "Hf(cyclo[C(CH2)CHCHCHCH])*": 1.1, "O*": 0.8, "CCHC*": 0.78, "CCHCC*": 0.65}, "change_in_solids": {}}]}, "simulated_window_up_to_400_°C": {"rev-vdW-DF2": "none", "r²SCAN+rVV10": "none", "optB88-vdW": "none", "RPBE": "none", "agreement": "No functional has one.", "rev-vdW-DF2, if every adsorbate crowds every other": "none", "rev-vdW-DF2, if a metal atom can join or leave the film with one halogen, as at a kink": "none"}}